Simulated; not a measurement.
{"series": "Knocking the modifier's own atom off bare Al(100), along the normal (8 in the cell, or 6.3 per nm²)", "what_changes": "the modifier, and with it the site", "about": "These values are gathered from the members' own records, and the series may have further members that aren't given here. A pair of members is compared in the methods that have both. The methods disagree on it if two put it in opposite orders, each by more than any stated margin, and it's otherwise too close to tell if one is within that margin. Signs are counted likewise. A percentage is null where the mean size is within the margin. Agreement between methods doesn't show that they're right.", "quantities": [{"quantity": "the least kick that takes it off, in eV", "methods_and_checks": ["Molecular dynamics in r²SCAN in VASP, on few k-points, with each threshold found to within 3%. Where surfaces are compared, each has one site, chosen for its few bonds to the host, and beside a foreign atom if any is. It needn't be the easiest site. A group's atoms all get the same velocity, and the threshold for a recoil of just one of them could be quite different. A sample was searched again in other functionals. Three thresholds in r²SCAN were checked against electron-beam damage. A threshold's largest part is the energy to free an atom, which was checked by 24 elements' cohesive energies, without zero-point or spin–orbit terms. In r²SCAN those are a mean of 0.36 eV (6%) off, and the differences between elements 0.51 eV (25%), of which 94% have the right sign. The three thresholds meet the marks that were set beforehand, but those differences miss theirs, of 20%, so a comparison between elemental solids is rough."], "members": [{"member": "added Cl: Cl from atom 78, with 1 bond to Al", "note": "Its own record lists doubts.", "r²SCAN": 6.58}, {"member": "added F: F from atom 85, with 1 bond to Al", "r²SCAN": 8.03}, {"member": "added O: O from atom 78, with 3 bonds to Al", "r²SCAN": 10.6}]}, {"quantity": "the frozen removal energy, in eV", "methods_and_checks": ["In VASP, on few k-points. The energy to take the kicked atoms far away with every atom frozen, theirs and the slab's, as single points on the r²SCAN structure. The slab and the free atoms are each neutral, and each the lowest that a few starting spins led to. The other methods start from r²SCAN's electronic states, and only rVV10 has long-range dispersion. Nothing relaxes, so it's more than a desorption energy. It can't be measured."], "members": [{"member": "added Cl: Cl from atom 78, with 1 bond to Al", "note": "Its own record lists doubts.", "r²SCAN": 5.01, "r²SCAN+rVV10": 5.07, "PBEsol": 5.13, "RPBE": 4.71}, {"member": "added F: F from atom 85, with 1 bond to Al", "r²SCAN": 7.19, "r²SCAN+rVV10": 7.21, "PBEsol": 7.36, "RPBE": 6.86}, {"member": "added O: O from atom 78, with 3 bonds to Al", "r²SCAN": 8.77, "r²SCAN+rVV10": 8.84, "PBEsol": 8.93, "RPBE": 8.06}], "agreement": {"margin": 0.1, "all methods": {"on_each_member's_sign": {"agree": 3, "disagree": 0}, "on_each_pair's_order": {"agree": 3, "disagree": 0}}, "r²SCAN+rVV10 against r²SCAN": {"on_each_member's_sign": {"agree": 3, "disagree": 0}, "on_each_pair's_order": {"agree": 3, "disagree": 0}, "mean_difference": 0.05, "mean_absolute_difference_as_percent_of_the_mean_size": 0.7, "mean_absolute_difference_in_changes_between_members_as_percent_of_their_mean_size": 1.3}, "PBEsol against r²SCAN": {"on_each_member's_sign": {"agree": 3, "disagree": 0}, "on_each_pair's_order": {"agree": 3, "disagree": 0}, "mean_difference": 0.15, "mean_absolute_difference_as_percent_of_the_mean_size": 2.1, "mean_absolute_difference_in_changes_between_members_as_percent_of_their_mean_size": 1.3}, "RPBE against r²SCAN": {"on_each_member's_sign": {"agree": 3, "disagree": 0}, "on_each_pair's_order": {"agree": 3, "disagree": 0}, "mean_difference": -0.447, "mean_absolute_difference_as_percent_of_the_mean_size": 6.4, "mean_absolute_difference_in_changes_between_members_as_percent_of_their_mean_size": 10.9}}}]}